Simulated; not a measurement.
{"formula": "KAgCO3", "space_group": "Pcca", "property": "refractive index and optical absorption", "method": {"name": "r²SCAN by independent particles, moved to HSE06's gap, without excitons, local fields, phonons or spin–orbit coupling", "program": "dft", "known_error": "In our tests on 54 crystals with direct gaps over 1.2 eV, it missed the refractive index measured below the gap by 3% on average, while Abbe numbers were about a quarter too high, and absorption near the edge was often only half the measured."}, "notes": ["The onsets share the error of HSE06's gap. In our tests on 80 compounds of Cu or Ag, HSE06 missed the measured gap by 0.35 eV on average, and was usually too narrow.", "The remaining notes are on the crystal's structure and ground state.", "r²SCAN puts Cu's and Ag's filled d levels too high, so such a compound's gap is typically 0.8 to 1.5 eV too narrow, and can close."], "structure": {"cell": {"a": 5.687, "b": 10.29, "c": 5.882}, "sites": [["K", "4c", 0, 0.3615, 0.25], ["Ag", "4d", 0.25, 0, 0.1351], ["C", "4c", 0, 0.7453, 0.25], ["O", "4c", 0, 0.6216, 0.25], ["O", "8f", 0.1429, 0.1944, 0.6149]], "relaxed_in": "r²SCAN", "starting_structure": "a calculated one from the Materials Cloud three-dimensional crystals database, as copied in the data set Massive Atomic Diversity"}, "values": {"refractive_index_at_long_wavelengths": 1.81, "electronic_permittivity": 3.28, "refractive_index_at_589_nm": 1.85, "refractive_index_at_589_nm_by_polarisation": {"along a": 1.82, "along b": 1.89, "along c": 1.85}, "birefringence_at_long_wavelengths": 0.07, "birefringence_at_589_nm": 0.07, "abbe_number": 25, "onset_of_direct_absorption_at_1_per_μm_eV": 4.7, "onset_above_band_gap_eV": 0.91, "onset_of_direct_absorption_at_10_per_μm_eV": 4.92, "direct_absorption_at_589_nm_per_μm": 0, "efficiency_of_an_ideal_solar_cell_0.5_μm_thick_by_direct_absorption_percent": 0.0}, "ground_state": {"method": "r²SCAN", "program": "dft", "energy_above_hull_meV_per_atom": 0, "magnetic_order": "none"}, "notes_on_the_results": {"notes": ["Every transition is moved up by 1.12 eV, which makes the least direct gap 3.89 eV, as in HSE06. The band gap in HSE06 is 3.78 eV, and without phonons nothing is absorbed between the two.", "The transition across r²SCAN's least direct gap, at Γ, is forbidden or nearly so: its Kane energy 2|p|²/m is under 0.01 eV. The first transition at that point whose mean Kane energy is 1 eV or more lies 1.23 eV higher.", "Direct absorption that is under 1 per μm, but can still matter in a thick piece, begins at the least direct gap of 3.89 eV.", "Some polarisation reaches 1 per μm at 4.45 eV, and at 4.73 eV all of them do, a spread of 0.28 eV. By axis, it is first reached at 4.73 eV along a, 4.45 eV along b and 4.68 eV along c.", "Up to 11 eV, the mean ε₂, smoothed, has peaks of 4.9 at 5.1 eV, 3.3 at 6.1 eV, 3.8 at 8.7 eV and 1.5 at 10.5 eV."]}, "run_times": {"this_property": ["HSE06 single point with band energies (24 atoms, 32 k-points, bands at 1 k-point): 58 s on 16 vCPUs (AMD EPYC).", "r²SCAN single point with independent-particle optics, 2 runs (24 atoms, 48 k-points): 27 s (1 k-point for the optics, 39 empty bands) and 10 min (74 empty bands) on 4 vCPUs (AMD EPYC).", "Together these used 57 vCPU-minutes."]}}